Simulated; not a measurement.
{"property": "binding energies and charge levels of a defect pair", "host": "zinc-blende GaAs", "formula": "GaAs", "space_group": "F-43m", "defect": "In on a site of Ga next to Mg on a site of Ga", "symbol": "In_Ga–Mg_Ga", "method": "The defects' values and the gaps are calculated by DFT, and not measured. The main ones are the hybrid HSE06's, with r²SCAN's beside them where those were obtained. The program is the DFT code, a plane-wave PAW code, at 420 eV, with one mean-value k-point in each supercell. In every functional the cell is held at r²SCAN's lattice, and the host's sites and the distances between them are r²SCAN's. At each charge r²SCAN relaxed many starts in the small cell (sites, bonds made or broken, spins and random moves), and the best of those in the main cell. HSE06 then relaxed the best few at the charges that might be stable, with further starts where a carrier might settle on one atom. In the main cell the lowest states' energies add r²SCAN's change from that k-point to a 2×2×2 mesh. Charged cells have Kumagai and Oba's correction (Phys. Rev. B 89, 195205), by our own code, with the static permittivity. Band edges are the perfect crystal's in the same functional, a hybrid's from a coarse mesh plus r²SCAN's change to a fine one, and they aren't shifted to the measured gap. As a check of the size, r²SCAN's lowest structures were relaxed again in the large cell. There is no spin–orbit coupling, dispersion term or vibrational energy. Each run's spin is collinear and fixed. Open shells with no net spin were tried only on dangling bonds in a covalent crystal, or where some moments had turned over by themselves. Holes on separate anions were mostly tried only with parallel spins, so their net spin is undecided.", "known_error": "Against 60 measured levels of pairs, most of them in Si and none a deep one in an oxide, this method's HSE06 missed by 0.09 eV on average and by at most 0.42, so close levels or spins may be in the wrong order, and 14 of the 60 came out metastable or at or beyond a band's edge. Against 18 measured binding energies HSE06 missed by 0.21 eV on average and by at most 0.74, nearly always binding too strongly. Other functionals' values weren't checked against measurements. Levels in wide-gap oxides and nitrides are probably less sure, since they move with the share of exact exchange. The large cell moved about 95% of r²SCAN's levels and bindings by 0.09 eV or less, though it tends to move a layered host's further. Searching 61 defects again, with three times the random moves, found a lower state in HSE06 for 5 of them, by 0.2 to 0.5 eV, and at 7 of 183 stable charges.", "definitions": "The two parts are nearest neighbours of their kinds of site, and an interstitial lies beside its partner or on an atom beside it. A binding energy is the separate parts' energy less the pair's, so it's positive where they attract. At a fixed charge the parts share it in the cheapest way that their counted states allow, which may leave a hole (h⁺) or an electron (e⁻) to the crystal. At a given Fermi level each has its own stable charge, and electrons come and go at that level. A neutral defect is the lowest of its neutral state and its charged ones with their carriers given to the crystal, at the band's edge or self-trapped. Each charge has the lowest sites, shape and spin that were found for it, so a level may join states on unlike sites. Levels are thermodynamic. Stable charges, structures and unlabelled values are HSE06's. A level at or just beyond an edge is of a localised state, and may lie inside the real gap, above all where HSE06's is too narrow. Another functional's values are for the same charges, from its own valence band, and may lie outside its own gap. They're left out where no such state was obtained in it, or its lowest isn't counted. A state isn't counted if a carrier has over 30% of its weight spread on the far half of the atoms, so shallow, hydrogen-like levels are missing, and such a donor or acceptor shows as charged across the gap. Nor is one in which the host breaks down at an extreme charge, by joining its anions with more holes than the parts bring or by further atoms leaving their sites, though most that have a milder charge's shape do count, as do most pairs with v_O at +2. Such states weren't searched in full. A state's energy is its cell's less the perfect cell's, with its electrons exchanged at the valence band's top and no reservoir for its atoms. Its nearest atoms are in Å from its middle. An atom's moment is the spin in its share of the cell, which can be a neighbour's dangling bond's. A small v is a vacancy.", "notes_with_values_in_HSE06_unless_they_name_another_method": [], "band_gap_eV": {"HSE06": 1.35, "r2SCAN": 0.96}, "binding_energies": {"at_fixed_charge": [{"reaction": "In_Ga(0) + Mg_Ga(-1) → In_Ga–Mg_Ga(-1)", "binding_eV": {"HSE06": -0.01, "r2SCAN": -0.01, "r2SCAN_in_the_large_cell": -0.01}}], "by_fermi_level_in_HSE06": [{"fermi_level": "the valence band's top", "reaction": "In_Ga(0) + Mg_Ga(-1) → In_Ga–Mg_Ga(-1)", "binding_eV": {"HSE06": -0.01}}, {"fermi_level": "mid-gap", "reaction": "In_Ga(0) + Mg_Ga(-1) → In_Ga–Mg_Ga(-1)", "binding_eV": {"HSE06": -0.01}}, {"fermi_level": "the conduction band's bottom", "reaction": "In_Ga(0) + Mg_Ga(-1) → In_Ga–Mg_Ga(-1)", "binding_eV": {"HSE06": -0.01}}], "between_neutral_defects_in_HSE06": {"binding_eV": {"HSE06": -0.01}, "with_their_carriers_in_the_crystal": ["In_Ga–Mg_Ga(-1)", "Mg_Ga(-1)"]}, "further_apart_in_r2SCAN": {"charge": -1, "about": "Some pairings beyond nearest neighbours, on the nearest pair's kinds of site, each relaxed once at its spin, with no search. A negative energy means that it's bound more strongly.", "pairings": [{"sites_apart_Å": 5.67, "energy_above_the_nearest_pair_eV": {"r2SCAN": -0.01}}]}}, "stable_charges_in_HSE06": [-1], "charge_transition_levels": [], "parts_alone": {"In_Ga": {"stable_charges_in_HSE06": [0], "charge_transition_levels": []}, "Mg_Ga": {"stable_charges_in_HSE06": [-1], "charge_transition_levels": []}}, "states": [{"method": "HSE06, with r²SCAN's change to the finer mesh in its energy", "charge": -1, "stable_for_fermi_levels_eV": [0.0, 1.35], "net_spin_μB": 0, "structure": "One In lies on a 4-fold site of Ga, with 4 As at 2.56 to 2.60 Å. One Mg lies on a 4-fold site of Ga, with 4 As at 2.52 to 2.53 Å. Those two atoms are 4.03 Å apart.", "energy_eV": {"HSE06": 42.33}, "of_which_Kumagai_Oba_correction_eV": 0.077, "nearest_atoms": ["In 1.42 -1.42 -0.02", "Mg -1.42 1.42 0.02", "As -0.03 0.03 -1.55", "As -2.87 2.87 -1.46", "As 0.07 2.86 1.48", "As -2.86 -0.07 1.48", "As 2.94 -2.94 -1.48", "As -0.06 -2.91 1.50", "As 2.91 0.06 1.50"]}], "search": {"charges_tried": [-3, -2, -1, 0, 1], "r2SCAN_relaxations_in_the_small_cell": 163, "r2SCAN_relaxations_in_the_main_cell": 5, "HSE06_relaxations": 1}, "host_crystal": {"lattice": "relaxed in r²SCAN", "primitive_cell_Å": ["2.8335 -2.8335 0.0000", "-2.8335 0.0000 -2.8333", "2.8335 2.8335 0.0000"], "atoms_Å": ["Ga 0.0000 0.0000 0.0000", "As 1.4167 -1.4167 -1.4167"], "static_permittivity_in_r2SCAN_xx_yy_zz": [13.6, 13.6, 13.6], "supercells": {"small": {"atoms": 64, "nearest_image_Å": 11.3}, "main": {"atoms": 216, "nearest_image_Å": 17.0, "matrix": [[3, 6, 3], [3, 0, 3], [3, 0, -3]], "k_point": [0.23, -0.23, -0.25]}, "large": {"atoms": 440, "nearest_image_Å": 23.7}}}, "run_times": ["search of many r²SCAN relaxations, four at a time, in the small cell, 8 runs (64 atoms): 618 to 1,758 s each on 16 vCPUs (AMD EPYC).", "r²SCAN relaxation, in the main cell: 72 s on 32 vCPUs (AMD EPYC).", "r²SCAN relaxation, in the main cell, 6 runs: 7 to 11 s each on one H100.", "HSE06 band edges, in the primitive cell (2 atoms): 15 s on 32 vCPUs (AMD EPYC).", "r²SCAN band edges, in the primitive cell, 2 runs (2 atoms): 6 to 25 s each on 32 vCPUs (AMD EPYC).", "HSE06 relaxation, in the main cell, 2 runs: 16 to 19 s each on one H100.", "r²SCAN single point, in the main cell on 2×2×2 k-points: 273 s on 32 vCPUs (AMD EPYC).", "r²SCAN single point, in the main cell on 2×2×2 k-points, 3 runs: 11 s each on one H100.", "r²SCAN single point, in the main cell: 5 s on one H100.", "r²SCAN relaxation, in the large cell, 2 runs: 14 to 18 s each on one H100."]}